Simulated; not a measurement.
{"formula": "ScMgZn2", "space_group": "Fm-3m", "property": "orbital make-up of the electronic states", "method": {"name": "r²SCAN, with Löwdin's projections of the states", "program": "our DFT code", "known_error": "In our tests on 61 crystals, our DFT code and VASP agreed within 0.05 eV on a centre and 1 point on a share nine times in ten, but another choice of orbitals often changes a share by 10 to 60% of itself, and typically moves a centre by 0.1 eV, or by 0.3 for an early metal's d and 0.7 for a metal's p."}, "notes": ["Our DFT code projects the states on free atoms' orbitals, made orthogonal by Löwdin's method, and our own script averages over energy, so counts and shares are approximate.", "A shell's centre is the mean energy of the middle 80% of its filled states, over all its element's atoms, and its marks are the means around their 10% and 90% points. Its count includes its share of the bonds, so a formally empty shell has one too.", "In our tests against measurement (in arXiv:1505.05245 and arXiv:2007.11150), r²SCAN put the d states of Zn and Cd 1.6 to 3.2 eV too high.", "Energies are from the Fermi level, and states are counted down to −17 eV. A shell may have gaps between its marks, so its centre is a mean and needn't be a level. Weight in a distant band can pull a mark far out, and the centre too.", "Densities of states are of both spins, and are converged to about 5%, except beside narrow peaks and in dips. Those at the Fermi level are averaged over about 0.1 eV, so beside a steep edge they take in its tail.", "The d shell of Sc is wide enough to take in part of the neighbours' states, so its weight in the filled states and at the Fermi level can be too high."], "caution": "Some of these results are doubtful; see the notes after them.", "structure": {"cell": {"a": 6.537}, "sites": [["Sc", "4a", 0, 0, 0], ["Mg", "4b", 0.5, 0.5, 0.5], ["Zn", "8c", 0.25, 0.25, 0.25]], "relaxed_in": "r²SCAN", "starting_structure": "a calculated one from the Open Quantum Materials Database"}, "values": {"filled_shells": {"Sc 3d": {"electrons_per_atom": 2.5, "centre_eV": -1.8, "lower_mark_eV": -4.9, "upper_mark_eV": -0.4}, "Zn 3d": {"electrons_per_atom": 10.0, "centre_eV": -7.58, "lower_mark_eV": -7.7, "upper_mark_eV": -7.4}}, "states_at_the_fermi_level_per_eV_per_atom": 0.33, "mean_states_per_eV_per_atom_in_ranges_from_the_fermi_level": {"−1.5 to 0 eV": 0.46, "−0.3 to 0 eV": 0.28, "0 to 0.3 eV": 0.43, "0 to 1.5 eV": 0.47}, "shares_at_the_fermi_level_percent": {"Sc 3d": 52, "Zn 3d": 1, "the rest": 47}, "states_at_the_fermi_level_per_eV_per_atom_of_its_element": {"Sc 3d": 0.68, "Zn 3d": 0.007}}, "ground_state": {"method": "r²SCAN", "program": "our DFT code", "energy_above_hull_meV_per_atom": 0, "magnetic_order": "none"}, "notes_on_the_results": {"notes": ["Within 1.5 eV of the Fermi level the density of states, per eV and atom and averaged over about 0.1 eV, is highest (0.83) at +1.40 eV. Within 1.5 eV of the Fermi level it is lowest (0.22) at +0.60 eV.", "The rest of the states lies in shells that aren't named, such as most elements' outer s, or in no orbital, as between the atoms. At the Fermi level it is so large that the named shells are a poor description. Most metals' empty p shells aren't projected on, so their neighbours' counts and shares take in part of that weight."]}, "run_times": {"this_property": ["Our DFT code, r²SCAN single point with density of states (4 atoms, 10×10×10 k-mesh, 17×17×17 k-mesh for the density of states): 10 s on 4 vCPUs (AMD EPYC)."]}}